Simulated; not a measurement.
{"formula": "BaTaO2N", "space_group": "P4mm", "property": "spin–orbit splittings at the band edges", "method": {"name": "r²SCAN with spin–orbit coupling", "program": "dft", "known_error": "In our tests on 11 semiconductors with no atom heavier than tellurium, r²SCAN's split-off energies were typically 5% under the measured ones (in Carrier and Wei, arXiv:cond-mat/0403409), while its gaps are usually too narrow, and its spin splittings have had only one test against measurement (Sakano et al., arXiv:1205.3005)."}, "notes": ["The bands, and so the gap, were made self-consistent with spin–orbit coupling, with no atom moved.", "Coordinates of k are in the reciprocal axes of the conventional cell.", "The remaining notes are on the crystal's structure and ground state.", "The gap in r²SCAN is typically 20 to 30% too narrow, by our tests."], "structure": {"cell": {"a": 4.056, "c": 4.333}, "sites": [["Ba", "1a", 0, 0, 0], ["Ta", "1b", 0.5, 0.5, 0.4823], ["O", "2c", 0.5, 0, 0.5399], ["N", "1b", 0.5, 0.5, 0.057]], "relaxed_in": "r²SCAN", "starting_structure": "a calculated one from the Open Quantum Materials Database"}, "values": {"r²SCAN_gap_without_the_coupling_eV": 1.78, "r²SCAN_gap_with_the_coupling_eV": 1.75, "valence_top_at": "near k = (0.17, 0.16, 0)", "conduction_bottom_at": "Γ", "valence_spin_splitting_meV": 62, "conduction_spin_splitting_meV": 0, "conduction_spin_splitting_coefficient_α_eV_Å": 0.14}, "measured": ["Measured on BaTaO2N (cubic perovskite, Pm-3m): band gap 1.8 eV (powder, diffuse reflectance).", "Measured on BaTaO2N (cubic perovskite, Pm-3m): band gap 1.7 eV (powder, UV-vis diffuse reflectance).", "Measured on BaTaO2N (perovskite, Pm-3m): optical gap 1.9 eV (powder, from absorption onset wavelength, diffuse reflectance)."], "ground_state": {"method": "r²SCAN", "program": "dft", "energy_above_hull_meV_per_atom": 48, "magnetic_order": "none"}, "notes_on_the_results": {"notes": ["Without the coupling, neither edge is a threefold level that lies clear of the other bands, so no split-off energy is given.", "Spins at the valence edge: the band's two branches lie 62 meV apart. The edge is a valley away from the k-points at which time reversal makes them meet, so it has no linear coefficient.", "Spins at the conduction edge: the band's two branches lie within 1 meV of each other. Near Γ they part by 2αk, with a linear coefficient α of 0.14 eV Å across [0 0 1] and next to nothing along it. The spins circle round the point at right angles to k, in Rashba's pattern. Their component along any one axis makes up at most 50% of their squared length, with each direction of k weighted by its splitting squared. Rashba's pattern makes up 100% of the spins' squared length, with the same weights.", "The remaining notes are on the crystal's structure and ground state.", "The crystal lies 48 meV per atom above another structure of this formula, one from our own calculations in space group P3_121."]}, "run_times": {"this_property": ["r²SCAN+SOC single point with band energies (5 atoms, 128 k-points, with a search for the band edges over many further k-points): 13 s on 16 vCPUs (AMD EPYC)."]}}